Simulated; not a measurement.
{"formula": "GdPo", "space_group": "P-6m2", "property": "Mössbauer parameters", "of": {"nucleus": "155Gd"}, "method": {"name": "r²SCAN+rVV10", "program": "dft", "known_error": "In our tests its isomer shifts missed 17 measured ones by 0.02 mm/s on average, of a range of 0.7."}, "notes": ["The parameters are for atoms at rest. Velocities are for the γ ray of 86.5 keV. The coupling is eQVzz, for the ground level's tabulated quadrupole moment Q of +1270 mb (Stone, IAEA, INDC(NDS)-0833, 2021).", "The isomer shift is against a source in SmPd₃, from the density at the nucleus by a straight line that is fitted to the measured shifts of 17 sites. Thirteen of those sites are in closely related silicides, and none is in an oxide. In our tests on three metals, Vzz was 0.4 to 1.6 times the measured one.", "Spin–orbit coupling is left out, which can move the gradients at and beside Gd and Po. In our tests it moved some heavy elements' by next to nothing, and Bi's in Bi₂Se₃ by over half.", "The gradients are those of the magnetic state, whose order, uneven filling of the orbitals or slight distortion can give a site a gradient or an asymmetry that the structure's symmetry forbids.", "The remaining notes are on the crystal's structure and ground state.", "Two compounds that might be among its lowest competing phases, Gd₈Po₃ (structure by analogy, space group C2/m, with 44 atoms in its primitive cell) and Gd₂Po (structure by analogy, space group Pnma, with 36 atoms in its primitive cell), went uncalculated, so the energy above the hull may be too low.", "Rough estimates, from structures that learned potentials relaxed, put some other structures of this formula higher, and DFT didn't calculate them.", "Nearly all the compounds of Po from which the hull is built are copies of like elements' compounds, so a missing competing phase is likelier than usual."], "caution": "The crystal's structure or ground state is in some doubt; see the notes after the results.", "structure": {"cell": {"a": 4.198, "c": 4.215}, "sites": [["Gd", "1a", 0, 0, 0], ["Po", "1d", "1/3", "2/3", 0.5]], "relaxed_in": "r²SCAN+rVV10", "starting_structure": "a guess, made by putting other elements into another crystal's structure, with its cell estimated from like compounds, by learned potentials and a fit to DFT's volumes"}, "values": {"sites": {"Gd": {"isomer_shift_mm_per_s": 0.61, "quadrupole_coupling_mm_per_s": -1.22, "Vzz_1e21_V_per_m2": -2.77, "asymmetry": 0, "Vzz_axis": "along c"}}}, "ground_state": {"method": "r²SCAN+rVV10", "program": "dft", "energy_above_hull_meV_per_atom": 0, "magnetic_order": "ferromagnetic"}, "notes_on_the_results": {"notes": ["No hyperfine field is given, since in our tests at Eu and Gd its contact part was 3 to 8 times the whole measured field.", "The remaining notes are on the crystal's structure and ground state.", "r²SCAN+rVV10 can choose the wrong magnetic order in a metal."]}, "run_times": {"this_property": ["r²SCAN+rVV10 single point with electric field gradients (2 atoms, 27×27×27 k-mesh, spin-polarised): 2.0 min on 16 vCPUs (Intel Xeon).", "r²SCAN+rVV10 single point with electric field gradients (2 atoms, 7,600 k-points, spin-polarised): 3.4 min on 4 vCPUs (Intel Xeon).", "Together these used 46 vCPU-minutes."]}}